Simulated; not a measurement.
{"guest": "Ru", "face": "Pd(100)", "about": "Ru in place of Pd, from the face inwards. That bears on whether it gathers at the face of a growing film of Pd, or is buried in it.", "method": "Plane-wave PAW DFT in VASP 6.6.1, with its usual datasets at 450 eV. rev-vdW-DF2 made the structures, from the proposals of the learned potential PET-MAD. RPBE, BEEF-vdW and r²SCAN+rVV10 are single points on those, with all lengths scaled to each one's own lattice. The face is an ideal one, in a small cell with no other defect, and energies are electronic unless they say otherwise. The slab is Pd48, 9.7 Å thick with its lowest 16 atoms held, in a cell of 0.61 nm² by 23.3 Å. Its k-mesh is 3×3 for structures and 5×5 for energies, which are extrapolated from a Gaussian smearing of 0.2 eV, and have a dipole correction. The slab's runs have no spin, and each state was tested for a magnet from one start in rev-vdW-DF2. Against rev-vdW-DF2's, lengths are +1.8% in RPBE, +1.8% in BEEF-vdW, -0.3% in r²SCAN+rVV10. The guest is counted from solid Ru, and the atom that it replaces from solid Pd.", "search": "One Pd atom was replaced in each of 3 of its planes. At each site, PET-MAD relaxed 32 starts up to 1.5 Å off the site, and DFT the lowest one or two that stayed within 2.4 Å of it and left the other atoms on theirs. Any structure in which whole planes of the film had slid was set aside, even if lower, since these values are for the unfaulted film. The guest may be lower between the atoms, on top of the face, or where a neighbour has filled the site, none of which is sought here, and nor is any barrier.", "known_errors": ["Our check against measurements, mostly quoted ones, had only lone atoms in pure metals, with no halogen and only two on a lattice site. It added the interstitials' zero-point energies. For the deepest H's energy against the enthalpy of solution in the bulk, in 14 cases (H), rev-vdW-DF2 was off by a mean 0.11 eV (24% of their mean size), and by 21% in the changes between them, which met our mark. The first figure is 42% in RPBE, 52% in BEEF-vdW and 23% in r²SCAN+rVV10. For the face's state against the deepest, beside the enthalpy of segregation, in 15 cases (C, S, Si and H), rev-vdW-DF2 was off by a mean 0.29 eV (23% of their mean size), and by 56% in the changes between them, which missed our mark. The first figure is 25% in RPBE, 25% in BEEF-vdW and 30% in r²SCAN+rVV10. Those on a lattice site were off by 0.70 eV (50%) and 0.75 eV (79%), against measurements that we had marked beforehand as weak.", "In random samples, the differences between a case's states and tops moved by a mean 0.01 eV (1% of their mean size) and at most 0.10 eV, in 174 cases, with two more k-points each way in rev-vdW-DF2. Lone atoms' formation energies then moved by a mean 0.01 eV (1% of their mean size) and at most 0.14 eV, in 171 cases. The Bader charges' grid wasn't tested.", "Our DFT code, a second code with its own datasets, differed on the energies between states and tops by a mean 0.02 eV (1% of their mean size) and at most 0.14 eV, in 122 cases, and in r²SCAN+rVV10 by a mean 0.02 eV (1% of their mean size) and at most 0.15 eV, in 122 cases. It didn't repeat the formation energies.", "On lattice sites, a larger slab moved those differences in rev-vdW-DF2 by a mean 0.11 eV (13% of their mean size) and at most 0.53 eV, in 18 cases, and the formation energies by a mean 0.09 eV (5% of their mean size) and at most 0.59 eV, in 20 cases.", "Between the atoms, a larger slab moved those differences in rev-vdW-DF2 by a mean 0.08 eV (4% of their mean size) and at most 0.37 eV, in 9 cases, and the formation energies by a mean 0.05 eV (4% of their mean size) and at most 0.20 eV, in 9 cases.", "With three times the starts, on the same potential, 1 of 119 states and 1 of 15 tops were new or over 0.05 eV lower."], "sites": [{"site_under_the_outermost_atoms_Å": 0.0, "the_guest_lies": "in the site", "formation_energy_eV": {"rev-vdW-DF2": 1.05, "RPBE": 1.09, "BEEF-vdW": 1.13, "r²SCAN+rVV10": 1.13, "range": "0.08 eV, 7% of their mean size", "signs": "agree"}, "energy_over_that_at_3.9_Å_eV": {"rev-vdW-DF2": 0.62, "RPBE": 0.6, "BEEF-vdW": 0.6, "r²SCAN+rVV10": 0.65, "range": "0.05 eV, 8% of their mean size", "signs": "agree"}, "in_rev-vdW-DF2": {"move_off_the_site_Å": 0.23, "height_over_the_clean_face's_outermost_atoms_Å": -0.23, "nearest_neighbours_Å": {"Pd": [2.6, 2.6, 2.6, 2.6, 2.65, 2.65, 2.66, 2.66]}, "bader_charge_e": 0.29, "largest_move_of_a_film_atom_Å": 0.13, "it_and_its_neighbours_Å": "Ru 0.00 0.00 -0.23; Pd 1.96 0.00 -1.95; Pd -1.96 0.00 -1.95; Pd 0.00 -1.96 -1.95; Pd 0.00 1.96 -1.95; Pd 1.87 -1.87 0.04; Pd -1.87 -1.87 0.04; Pd 1.87 1.87 0.04; Pd -1.87 1.87 0.04"}}, {"site_under_the_outermost_atoms_Å": 1.9, "the_guest_lies": "in the site", "formation_energy_eV": {"rev-vdW-DF2": 0.45, "RPBE": 0.51, "BEEF-vdW": 0.57, "r²SCAN+rVV10": 0.51, "range": "0.12 eV, 24% of their mean size", "signs": "agree"}, "energy_over_that_at_3.9_Å_eV": {"rev-vdW-DF2": 0.02, "RPBE": 0.01, "BEEF-vdW": 0.03, "r²SCAN+rVV10": 0.03, "range": "0.02 eV, of values near zero", "signs": "too near zero to tell"}, "in_rev-vdW-DF2": {"move_off_the_site_Å": 0.0, "height_over_the_clean_face's_outermost_atoms_Å": -1.93, "nearest_neighbours_Å": {"Pd": [2.71, 2.71, 2.71, 2.71, 2.73, 2.73, 2.73, 2.73, 2.74, 2.74, 2.74, 2.74]}, "bader_charge_e": 0.36, "largest_move_of_a_film_atom_Å": 0.04, "it_and_its_neighbours_Å": "Ru 0.00 0.00 -1.93; Pd 0.00 1.92 -0.02; Pd 0.00 -1.92 -0.02; Pd -1.92 0.00 -0.02; Pd 1.92 0.00 -0.02; Pd 0.00 -1.93 -3.86; Pd -1.93 0.00 -3.86; Pd 1.93 0.00 -3.86; Pd 0.00 1.93 -3.86; Pd 1.94 1.94 -1.94; Pd -1.94 -1.94 -1.94; Pd 1.94 -1.94 -1.94; Pd -1.94 1.94 -1.94"}}, {"site_under_the_outermost_atoms_Å": 3.9, "the_guest_lies": "in the site", "formation_energy_eV": {"rev-vdW-DF2": 0.43, "RPBE": 0.49, "BEEF-vdW": 0.53, "r²SCAN+rVV10": 0.48, "range": "0.10 eV, 21% of their mean size", "signs": "agree"}, "in_rev-vdW-DF2": {"move_off_the_site_Å": 0.0, "height_over_the_clean_face's_outermost_atoms_Å": -3.88, "nearest_neighbours_Å": {"Pd": [2.72, 2.72, 2.72, 2.72, 2.73, 2.73, 2.73, 2.73, 2.74, 2.74, 2.75, 2.75]}, "bader_charge_e": 0.33, "largest_move_of_a_film_atom_Å": 0.04, "it_and_its_neighbours_Å": "Ru 0.00 0.00 -3.88; Pd 1.92 1.92 -3.89; Pd 1.92 -1.92 -3.89; Pd -1.92 1.92 -3.89; Pd -1.92 -1.92 -3.89; Pd 1.93 0.00 -1.96; Pd 0.00 -1.93 -1.96; Pd -1.94 0.00 -1.96; Pd 0.00 1.94 -1.96; Pd 1.93 0.00 -5.83; Pd -1.93 0.00 -5.83; Pd 0.00 1.93 -5.83; Pd 0.00 -1.93 -5.83"}}], "doubts": ["Some of these results are doubtful; see the notes after them."], "notes_on_the_results": {"doubts": ["The state at 0.0 Å is 0.04 eV lower with spin in rev-vdW-DF2, with a moment of 3.3 μB. Every method's energy includes that gain, and the structure wasn't relaxed with it."]}, "run_times": ["rev-vdW-DF2 single points on a crystal at several volumes in VASP, 2 runs (1 to 2 atoms): 370 to 374 s each on 16 vCPUs (AMD EPYC).", "RPBE single points on a crystal at several volumes in VASP, 2 runs (1 to 2 atoms): 25 to 45 s each on 16 vCPUs (AMD EPYC).", "BEEF-vdW single points on a crystal at several volumes in VASP, 2 runs (1 to 2 atoms): 225 to 384 s each on 16 vCPUs (AMD EPYC, Intel Xeon).", "r²SCAN+rVV10 single points on a crystal at several volumes in VASP, 2 runs (1 to 2 atoms): 84 to 132 s each on 16 vCPUs (AMD EPYC).", "a search with the learned potential PET-MAD, 4 runs (48 atoms): 35 to 53 s each on 16 vCPUs (AMD EPYC, Intel Xeon).", "rev-vdW-DF2 relaxation of a slab in VASP, with the learned potential PET-MAD choosing the steps, 5 runs (48 atoms): 437 to 585 s each on 16 vCPUs (AMD EPYC, Intel Xeon).", "rev-vdW-DF2 single point on a slab in VASP, with Bader's charges by critic2, 4 runs (48 atoms): 614 to 931 s each on 16 vCPUs (AMD EPYC, Intel Xeon).", "RPBE, BEEF-vdW and r²SCAN+rVV10 single points on a slab in VASP, 4 runs (48 atoms): 2,596 to 4,047 s each on 16 vCPUs (AMD EPYC).", "rev-vdW-DF2 test for spin in VASP, 4 runs (48 atoms): 944 to 1,605 s each on 16 vCPUs (AMD EPYC, Intel Xeon)."]}